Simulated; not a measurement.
{"formula": "Ba3P3O10Cl", "space_group": "Pca2_1", "property": "orbital make-up of the electronic states", "method": {"name": "r²SCAN, with Löwdin's projections of the states", "program": "our DFT code", "known_error": "In our tests on 61 crystals, our DFT code and VASP agreed within 0.05 eV on a centre and 1 point on a share nine times in ten, but another choice of orbitals often changes a share by 10 to 60% of itself, and typically moves a centre by 0.1 eV, or by 0.3 for an early metal's d and 0.7 for a metal's p."}, "notes": ["Our DFT code projects the states on free atoms' orbitals, made orthogonal by Löwdin's method, and our own script averages over energy, so counts and shares are approximate.", "A shell's centre is the mean energy of the middle 80% of its filled states, over all its element's atoms, and its marks are the means around their 10% and 90% points. Its count includes its share of the bonds, so a formally empty shell has one too.", "What a shell has below the lowest energy that is counted, as in the 2s bands of N, O and F, is left out, so its count can be short.", "Energies are from the valence-band top, and states are counted down to −12 eV, or −17 for Ba 5p. A shell may have gaps between its marks, so its centre is a mean and needn't be a level. Weight in a distant band can pull a mark far out, and the centre too.", "The shares of the highest filled and the lowest empty state are means over any states that are degenerate with them. Those within 0.3 eV can differ, since a flatter band nearby can outweigh that state.", "The empty d shell of Ba is projected on for the shares, and not for the counts.", "The d shell of Ba is wide enough to take in part of the neighbours' states, so its weight in the filled states can be too high.", "These states are calculated without spin–orbit coupling, which would split Ba 5p.", "The remaining notes are on the crystal's structure and ground state.", "The gap in r²SCAN is typically 20 to 30% too narrow, by our tests."], "caution": "Some of these results are doubtful; see the notes after them.", "structure": {"cell": {"a": 14.265, "b": 5.607, "c": 14.203}, "sites": [["Ba", "4a", 0.0582, 0.0126, 0], ["Ba", "4a", 0.1838, 0.5013, 0.4265], ["Ba", "4a", 0.2027, 0.9981, 0.7127], ["P", "4a", 0.0327, 0.4997, 0.6537], ["P", "4a", 0.0833, 0.5132, 0.8605], ["P", "4a", 0.1789, 0.4904, 0.1306], ["O", "4a", 0.0085, 0.5159, 0.9361], ["O", "4a", 0.0243, 0.5377, 0.7637], ["O", "4a", 0.0484, 0.2415, 0.6315], ["O", "4a", 0.0686, 0.4099, 0.1247], ["O", "4a", 0.0988, 0.6769, 0.6103], ["O", "4a", 0.1381, 0.2809, 0.8577], ["O", "4a", 0.1469, 0.731, 0.8652], ["O", "4a", 0.1864, 0.7347, 0.0854], ["O", "4a", 0.2096, 0.4855, 0.2322], ["O", "4a", 0.2219, 0.2904, 0.072], ["Cl", "4a", 0.1204, 0.9979, 0.3605]], "relaxed_in": "r²SCAN", "starting_structure": "a measured one from the Crystallography Open Database"}, "values": {"filled_shells": {"Ba 5p": {"electrons_per_atom": 6.0, "centre_eV": -10.07, "lower_mark_eV": -10.2, "upper_mark_eV": -9.0}, "P 3p": {"electrons_per_atom": 1.1, "centre_eV": -5.13, "lower_mark_eV": -9.8, "upper_mark_eV": -2.3}, "O 2p": {"electrons_per_atom": 5.1, "centre_eV": -2.56, "lower_mark_eV": -6.5, "upper_mark_eV": -0.5}, "Cl 3p": {"electrons_per_atom": 5.8, "centre_eV": -0.95, "lower_mark_eV": -1.5, "upper_mark_eV": -0.6}}, "shares_within_0.3_eV_of_the_valence_band_top_percent": {"O 2p": 92, "Cl 3p": 5, "Ba 5d": 2, "the rest": 2}, "shares_within_0.3_eV_of_the_conduction_band_bottom_percent": {"Ba 5d": 12, "O 2p": 3, "the rest": 85}, "shares_of_the_highest_filled_state_percent": {"O 2p": 86, "Cl 3p": 12, "Ba 5d": 1, "the rest": 1}, "shares_of_the_lowest_empty_state_percent": {"Ba 5d": 8, "O 2p": 1, "the rest": 90}}, "ground_state": {"method": "r²SCAN", "program": "our DFT code", "energy_above_hull_meV_per_atom": 0, "magnetic_order": "none"}, "notes_on_the_results": {"notes": ["The highest energy at which Ba 5p holds most of the states is −9.81 eV, and the next band begins 0.80 eV above that.", "The rest of the states lies in shells that aren't named, such as most elements' outer s, or in no orbital, as between the atoms. At the conduction-band bottom it is so large that the named shells are a poor description. Most metals' empty p shells aren't projected on, so their neighbours' counts and shares take in part of that weight."]}, "run_times": {"this_property": ["Our DFT code, r²SCAN single point with density of states, 2 runs (68 atoms, 45 k-points, 160-point k-mesh for the density of states): 12 min each on 16 vCPUs (AMD EPYC).", "Of these, the runs added for the analysis of the shells (methods run: r²SCAN) used 3.2 vCPU-hours.", "Of these, the runs added for the analysis of the band edges (methods run: r²SCAN) used 3.3 vCPU-hours.", "A calculation may also rest on runs that weren't added for it."]}}